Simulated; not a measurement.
{"formula": "SrNiOS", "space_group": "P4/nmm", "property": "Bader charges", "method": {"name": "r²SCAN, with Bader's analysis of the density", "program": "our DFT code", "known_error": "In our tests on over 100 crystals, our DFT code's and VASP's mean charges of an element differed by 0.01 e in the median, and by about 0.3 e at most, in perchlorates, where our DFT code's match a calculation with all the electrons."}, "notes": ["A Bader charge is not an oxidation state: in a salt it's usually smaller, and in an alloy it also counts how the atoms share the space.", "Our own script averages the atoms' charges, and gives any maximum of the density on a bond between two like atoms of a non-metal or metalloid to those atoms.", "The remaining notes are on the crystal's structure and ground state.", "r²SCAN can choose the wrong magnetic order, or give one to a crystal that really has none."], "caution": "The crystal's structure or ground state is in some doubt; see the notes after the results.", "values": {"mean_charges_e": {"Sr": 1.53, "Ni": 1.07, "O": -1.27, "S": -1.33}, "mean_basin_volumes_Å3": {"Sr": 17.3, "Ni": 10.4, "O": 13.1, "S": 28.0}}, "structure": {"origin_choice": 2, "cell": {"a": 4.04, "c": 8.425}, "sites": [["Sr", "2c", 0.25, 0.25, 0.2977], ["Ni", "2c", 0.25, 0.25, 0.9361], ["O", "2a", 0.75, 0.25, 0], ["S", "2c", 0.25, 0.25, 0.6596]], "relaxed_in": "r²SCAN", "starting_structure": "a calculated one from the Open Quantum Materials Database"}, "ground_state": {"method": "r²SCAN", "program": "our DFT code", "energy_above_hull_meV_per_atom": 210, "magnetic_order": "antiferromagnetic"}, "notes_on_the_results": {"notes": ["The remaining notes are on the crystal's structure and ground state.", "Without a U, the gap in r²SCAN of a compound with moments on an open d shell can be several times too narrow."]}, "run_times": {"this_property": ["Our DFT code, r²SCAN single point with Bader charges (16 atoms, 150 k-points, spin-polarised): 31 s on 16 vCPUs (AMD EPYC)."]}}